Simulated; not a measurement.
{"formula": "Ni7GeSb2", "space_group": "I4/mmm", "property": "orbital make-up of the electronic states", "method": {"name": "r²SCAN, with Löwdin's projections of the states", "program": "our DFT code", "known_error": "In our tests on 61 crystals, our DFT code and VASP agreed within 0.05 eV on a centre and 1 point on a share nine times in ten, but another choice of orbitals often changes a share by 10 to 60% of itself, and typically moves a centre by 0.1 eV, or by 0.3 for an early metal's d and 0.7 for a metal's p."}, "notes": ["Our DFT code projects the states on free atoms' orbitals, made orthogonal by Löwdin's method, and our own script averages over energy, so counts and shares are approximate.", "A shell's centre is the mean energy of the middle 80% of its filled states, over all its element's atoms, and its marks are the means around their 10% and 90% points. Its count includes its share of the bonds, so a formally empty shell has one too.", "Energies are from the Fermi level, and states are counted down to −12 eV, or −17 for Ge 4s, Ge 4p, Sb 5s and Sb 5p. A shell may have gaps between its marks, so its centre is a mean and needn't be a level. Weight in a distant band can pull a mark far out, and the centre too.", "Densities of states are of both spins, and are converged to about 5%, except beside narrow peaks and in dips. Those at the Fermi level are averaged over about 0.1 eV, so beside a steep edge they take in its tail.", "The rest of the states lies in shells that aren't named, such as most elements' outer s, or in no orbital, as between the atoms. Most metals' empty p shells aren't projected on, so their neighbours' counts and shares take in part of that weight.", "These states are calculated without spin–orbit coupling, which would split Sb 5p."], "structure": {"cell": {"a": 3.602, "c": 21.107}, "sites": [["Ni", "2a", 0, 0, 0], ["Ni", "4d", 0, 0.5, 0.25], ["Ni", "8g", 0, 0.5, 0.0798], ["Ge", "2b", 0, 0, 0.5], ["Sb", "4e", 0, 0, 0.165]], "relaxed_in": "r²SCAN", "starting_structure": "a calculated one from the Alexandria database"}, "values": {"filled_shells": {"Ni 3d": {"electrons_per_atom": 8.9, "centre_eV": -1.99, "lower_mark_eV": -3.8, "upper_mark_eV": -0.8}, "Ge 4s": {"electrons_per_atom": 1.5, "centre_eV": -10.15, "lower_mark_eV": -11.7, "upper_mark_eV": -4.4}, "Ge 4p": {"electrons_per_atom": 3.2, "centre_eV": -4.99, "lower_mark_eV": -7.0, "upper_mark_eV": -2.1}, "Sb 5s": {"electrons_per_atom": 1.6, "centre_eV": -10.49, "lower_mark_eV": -11.8, "upper_mark_eV": -5.7}, "Sb 5p": {"electrons_per_atom": 3.6, "centre_eV": -4.34, "lower_mark_eV": -6.4, "upper_mark_eV": -1.4}}, "states_at_the_fermi_level_per_eV_per_atom": 0.29, "mean_states_per_eV_per_atom_in_ranges_from_the_fermi_level": {"−1.5 to 0 eV": 1.68, "−0.3 to 0 eV": 0.39, "0 to 0.3 eV": 0.38, "0 to 1.5 eV": 0.46}, "shares_at_the_fermi_level_percent": {"Ni 3d": 67, "Sb 5p": 16, "Ge 4p": 7, "Sb 5s": 1, "the rest": 8}, "states_at_the_fermi_level_per_eV_per_atom_of_its_element": {"Ni 3d": 0.28, "Ge 4s": 0.014, "Ge 4p": 0.2, "Sb 5s": 0.016, "Sb 5p": 0.24}}, "ground_state": {"method": "r²SCAN", "program": "our DFT code", "energy_above_hull_meV_per_atom": 78, "magnetic_order": "none"}, "notes_on_the_results": {"notes": ["Within 1.5 eV of the Fermi level the density of states, per eV and atom and averaged over about 0.1 eV, is highest (3.40) at −1.35 eV. It stays above half of that from −2.23 to −0.93 eV, which reaches beyond those 1.5 eV. Within 1.5 eV of the Fermi level it is lowest (0.26) at the upper end of that range."]}, "run_times": {"this_property": ["Our DFT code, r²SCAN single point with density of states (10 atoms, 10×10×10 k-mesh, 19×19×19 k-mesh for the density of states): 36 s on 16 vCPUs (AMD EPYC)."]}}